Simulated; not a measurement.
{"film": "amorphous In–Ga–Zn oxide (In:Ga:Zn = 5:1:6)", "defect": "an oxygen vacancy", "method": "Plane-wave PAW DFT in VASP 6.6.1, with the potentials In_d, Ga_d_GW, Zn, O and H, at 450 eV, in a periodic amorphous cell of about 72 metal atoms, made self-consistent at the one k-point (¼, ¼, ¼). Each run begins with a rough one in PBEsol, which in a charged cell gives a BRMIX warning, as it starts from neutral atoms. Every run is a single point at a structure that r²SCAN relaxed in our DFT code, in a cell that a learned potential had quenched. A defect's structure is a minimum from a search about one site. It needn't be the lowest there, nor its charge the stable one. The cell has one defect for about 100 O, and a uniform background cancels any charge. Its O are matched to the perfect film's by the least movement, which also names any vacant site, and a distance from the defect is from the nearest of that site and its H. r²SCAN and LAK are meta-GGAs, and HSE06 is a screened hybrid. A quadrupole coupling, as NMR sees it, is C_Q = eQV_zz/h, where V_zz is the largest principal value in size of the electric field gradient at the nucleus, with the atoms at rest and no spin. η is that tensor's asymmetry, from 0 to 1, and near 1 the sign of C_Q means little. Q is 2.85783 for ²H, −25.58 for ¹⁷O, 772 for ¹¹⁵In, 107 for ⁷¹Ga and 122 for ⁶⁷Zn, in mb (Pyykkö, Mol. Phys. 116, 1328, 2018), the last good to 8%. The cores are frozen, so their polarisation is left out. The atoms described are any H, any hydroxyl's O, the nearest metal to any H on metal and, where electrons are trapped, the nearby metal or pair of metals whose spheres gain most s electrons in r²SCAN. Beside an H, those must also match the metals that hold the electrons in our DFT code. If that leaves no O or no metal, the most changed one is added, which is that within 4 Å whose 1s level the defect moves most, up or down. In, Ga and Zn count as bonded to O within 2.65, 2.35 and 2.5 Å, and to H within 2.45, 2.2 and 2.25, and H to O within 1.3.", "film's_making": "The film is modelled by 7 cubic, periodic and stoichiometric cells of 162 atoms, with no surface and no hydrogen of their own. A learned potential cooled each from a melt, at 10 K/ps from 1,900 to 700 K, at no pressure. 1 more of this film's cells was dropped for beginning to crystallise. r²SCAN relaxed the cells to zero pressure, though a cube keeps a shear stress of about 1 GPa, and aged them: it put a vacancy (neutral, and +2) or a proton at each O, or a hydride beside each metal atom, relaxed, undid that and relaxed again, and kept any form that was over 0.04 eV lower with no O–O or metal–metal bond. A wider search can still find lower ones. A sputtered or ALD film isn't made so, and its structure may differ.", "known_errors": "Against PySCF's r²SCAN with all electrons in 11 small molecules, the gradients at In, Ga and Zn were on average 10 to 12% too small with the usual potentials, and 2 to 4% with semicore ones, which free the next s and p shells. With either they were about 4% too small at O, and 3% too large at H. In four cells of amorphous InGaZnO₄, semicore potentials raised In's by 10%, Ga's by 9% and Zn's by 4%. No value here is corrected for that. In five defects' cells with the usual potentials, a cutoff of 600 eV or four k-points moved an element's in r²SCAN by under 1% on average. No larger cell was tried, and no second code has repeated a film.", "lab_check": "Against seven measured couplings of Zn, Ga and O in crystalline oxides and hydroxides, r²SCAN's median miss was 20%, which misses our bar of 15%, LAK's 20% and HSE06's 18%. r²SCAN's were 20 to 26% too small at three Ga, 43% at the one Zn, and up to 17% too large at three O. With semicore potentials, which we tried afterwards, its median miss was 18%. We found none at In or H, or in a film.", "series": "Quadrupole couplings: oxygen vacancies in amorphous In–Ga–Zn oxide (In:Ga:Zn = 5:1:6)", "cell": {"name": "cell 3, site 73", "atoms_with_no_defect": "In30 Ga6 Zn36 O90", "side_Å": 12.78, "film's_density_g/cm³": 6.14}, "charge": "0", "metals_about_the_vacant_site_in_the_perfect_film": "InGaZn", "atoms_within_4_Å_of_the_defect_or_described_below,_by_their_numbers_in_this_cell,_xyz_in_Å": "the vacant site: 0.00 0.00 0.00; Zn 60: 0.16 1.24 0.88; Ga 33: 1.49 -0.78 0.44; O 154: -0.44 -1.07 -1.95; O 111: -0.43 2.33 -0.90; In 22: -1.21 0.84 -2.28; O 94: 0.87 -2.59 0.71; O 125: -1.19 1.71 2.23; O 126: 1.78 2.29 1.10; O 149: -2.24 -2.14 0.39; O 101: 2.98 -0.89 -0.78; Zn 57: -0.78 -2.67 1.61; O 104: 0.82 1.02 -3.07; Zn 52: -1.84 -2.33 -1.56; O 153: 2.73 -0.45 1.90; In 3: 1.54 2.59 -1.68; In 26: -3.59 -0.61 0.85; Zn 55: 0.62 -3.58 -1.02; In 13: 1.15 -1.08 -3.50", "about_this_form": ["In r²SCAN this form's highest filled level lies over the conduction edge or within 0.3 eV of it, so in a larger cell the band may take its electrons.", "The perfect film here is a lower form of the cell, to which the search for this defect led."], "nuclei": [{"nucleus": "¹⁷O of atom 126", "is": "the most changed O within 4 Å", "neighbours_(and_how_many_O_each_metal_has)": "Zn at 1.94 Å (3 O), In at 2.09 Å (6 O), In at 2.16 Å (6 O)", "from_the_defect_Å": 3.1, "in_the_perfect_film": "Zn at 1.91 Å (4 O), In at 2.12 Å (6 O), In at 2.22 Å (6 O), In at 2.51 Å (6 O)", "moved_from_there_Å": 0.22, "in_the_perfect_film_in_r²SCAN": {"C_Q_MHz": 2.92, "η": 0.61}, "C_Q_MHz": {"r²SCAN": 4.0, "LAK": 3.67, "HSE06": 4.23}, "η": {"r²SCAN": 0.51, "LAK": 0.51, "HSE06": 0.44}}, {"nucleus": "⁷¹Ga of atom 33", "is": "a metal with a share of the trapped electrons", "neighbours": "O at 1.92, 1.93 and 1.94 Å; nearest metal Zn at 2.46 Å", "from_the_defect_Å": 1.74, "in_the_perfect_film": "O at 1.83, 1.87, 1.87 and 1.90 Å; nearest metal In at 3.06 Å", "moved_from_there_Å": 0.21, "s_electrons_gained_in_r²SCAN": 0.12, "in_the_perfect_film_in_r²SCAN": {"C_Q_MHz": -14.6, "η": 0.94}, "C_Q_MHz": {"r²SCAN": -15.6, "LAK": -17.2, "HSE06": -17.3}, "η": {"r²SCAN": 0.82, "LAK": 0.75, "HSE06": 0.75}}], "other_atoms_within_4_Å": {"columns": "the atom (and its neighbours), its distance from the defect in Å, C_Q in MHz in the perfect film in r²SCAN, the same here in r²SCAN, LAK and HSE06, and η here in r²SCAN", "rows": ["Zn 60 (3 O, was 4 O) 1.53 38.7 19.6 20.4 21.3 0.28", "O 154 (In2Zn, was In2Zn2) 2.27 5.00 4.59 4.36 4.92 0.62", "O 111 (In3Zn) 2.53 3.03 1.58 1.47 1.70 0.89", "In 22 (5 O) 2.71 181 250 246 264 0.33", "O 94 (InGaZn2) 2.82 2.73 2.48 2.40 2.56 0.39", "O 125 (In2Zn2) 3.06 -2.56 2.65 2.40 2.72 0.35", "O 149 (InZn3) 3.13 2.09 2.12 2.00 2.24 0.77", "O 101 (In3Ga, was In2Ga) 3.21 -4.07 -3.67 -3.52 -3.73 0.56", "Zn 57 (3 O, was 4 O) 3.22 41.5 50.0 50.8 50.5 0.56", "O 104 (In3Zn) 3.33 -2.21 1.97 1.91 2.10 0.86", "Zn 52 (4 O) 3.35 -19.5 21.9 22.3 22.1 0.35", "O 153 (In2GaZn) 3.35 2.86 2.11 2.00 2.07 0.65", "In 3 (5 O, was 6 O) 3.45 -208 205 204 215 0.94", "In 26 (5 O) 3.74 -246 -252 -249 -267 0.61", "Zn 55 (4 O, was 5 O) 3.77 -14.5 15.6 15.9 16.1 0.66", "In 13 (6 O) 3.84 146 109 107 113 0.68"]}, "run_times": ["r²SCAN ground state, with core levels and field gradients, in VASP, 2 runs (161 to 162 atoms): 526 to 805 s each on 16 vCPUs (AMD EPYC, Intel Xeon).", "LAK ground state, with core levels and field gradients, in VASP (161 atoms): 717 s on 16 vCPUs (AMD EPYC).", "HSE06 ground state, with core levels and field gradients, in VASP (161 atoms): 2,890 s on 16 vCPUs (Intel Xeon)."]}